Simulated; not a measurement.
{"formula": "Ta2NbW", "space_group": "P4/mmm", "property": "orbital make-up of the electronic states", "method": {"name": "r²SCAN, with Löwdin's projections of the states", "program": "our DFT code", "known_error": "In our tests on 61 crystals, our DFT code and VASP agreed within 0.05 eV on a centre and 1 point on a share nine times in ten, but another choice of orbitals often changes a share by 10 to 60% of itself, and typically moves a centre by 0.1 eV, or by 0.3 for an early metal's d and 0.7 for a metal's p."}, "notes": ["Our DFT code projects the states on free atoms' orbitals, made orthogonal by Löwdin's method, and our own script averages over energy, so counts and shares are approximate.", "A shell's centre is the mean energy of the middle 80% of its filled states, over all its element's atoms, and its marks are the means around their 10% and 90% points. Its count includes its share of the bonds, so a formally empty shell has one too.", "Energies are from the Fermi level, and states are counted down to −17 eV. A shell may have gaps between its marks, so its centre is a mean and needn't be a level. Weight in a distant band can pull a mark far out, and the centre too.", "Densities of states are of both spins, and are converged to about 5%, except beside narrow peaks and in dips. Those at the Fermi level are averaged over about 0.1 eV, so beside a steep edge they take in its tail.", "The rest of the states lies in shells that aren't named, such as most elements' outer s, or in no orbital, as between the atoms. Most metals' empty p shells aren't projected on, so their neighbours' counts and shares take in part of that weight.", "These states are calculated without spin–orbit coupling, which would split Ta 5d and W 5d."], "caution": "The crystal's structure or ground state is in some doubt; see the notes after the results.", "values": {"filled_shells": {"Ta 5d": {"electrons_per_atom": 4.0, "centre_eV": -1.89, "lower_mark_eV": -4.0, "upper_mark_eV": -0.4}, "Nb 4d": {"electrons_per_atom": 4.3, "centre_eV": -1.68, "lower_mark_eV": -3.7, "upper_mark_eV": -0.3}, "W 5d": {"electrons_per_atom": 5.0, "centre_eV": -2.05, "lower_mark_eV": -4.0, "upper_mark_eV": -0.4}}, "states_at_the_fermi_level_per_eV_per_atom": 1.07, "mean_states_per_eV_per_atom_in_ranges_from_the_fermi_level": {"−1.5 to 0 eV": 1.35, "−0.3 to 0 eV": 1.28, "0 to 0.3 eV": 0.92, "0 to 1.5 eV": 0.51}, "shares_at_the_fermi_level_percent": {"Ta 5d": 39, "Nb 4d": 25, "W 5d": 21, "the rest": 15}, "states_at_the_fermi_level_per_eV_per_atom_of_its_element": {"Ta 5d": 0.84, "Nb 4d": 1.07, "W 5d": 0.91}}, "structure": {"cell": {"a": 3.253, "c": 6.578}, "sites": [["Ta", "2g", 0, 0, 0.2584], ["Nb", "1c", 0.5, 0.5, 0], ["W", "1d", 0.5, 0.5, 0.5]], "relaxed_in": "r²SCAN", "starting_structure": "a calculated one from the Alexandria database"}, "ground_state": {"method": "r²SCAN", "program": "our DFT code", "energy_above_hull_meV_per_atom": 17, "magnetic_order": "none"}, "notes_on_the_results": {"notes": ["Within 1.5 eV of the Fermi level the density of states, per eV and atom and averaged over about 0.1 eV, is highest (1.64) at −0.45 eV. It stays above half of that from −2.08 to +0.23 eV, which reaches beyond those 1.5 eV. Within 1.5 eV of the Fermi level it is lowest (0.32) at +1.15 eV.", "The remaining notes are on the crystal's structure and ground state.", "Another structure of this formula, one from Alexandria in space group Fm-3m, lies 7 meV per atom below the crystal."]}, "run_times": {"this_property": ["Our DFT code, r²SCAN single point with density of states (4 atoms, 726 k-points, 4,000-point k-mesh for the density of states): 25 s on 4 vCPUs (AMD EPYC)."]}}